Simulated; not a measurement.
{"formula": "ErIrGe2", "space_group": "Immm", "property": "surface energy and work function", "of": {"face": "(1 0 0)", "termination": "ErIrGe2, with ErIrGe2 at 2.11 Å beneath it as cut"}, "method": {"name": "r²SCAN on a slab", "program": "our DFT code", "known_error": "In our r²SCAN tests, work functions were 0.2 eV too low on average and up to 0.7 (37 faces of 16 crystals), and five elements' mean surface energies within 21% of measurement; compounds' are untested."}, "notes": ["The surface stress is rough: in our test on one face of a metal, it went from 0.8 to 1.9 N/m with the mesh and the thickness.", "The cut breaks 19.8 Er–Ge (2.91 to 3.35 Å), 11.3 Er–Ir (3.14 to 3.21 Å) and 5.7 Ir–Ge (2.45 Å) bonds per nm², for the two new faces together.", "The slab is bare and stoichiometric. A learned potential (PET-OMat) chose its cut and starting positions, from which r²SCAN relaxed it. A reconstruction may have been missed, and no other thickness was tried.", "The values leave out spin–orbit coupling.", "The remaining notes are on the crystal's structure and ground state.", "Er is calculated as trivalent, with its 4f electrons held in the core, so their moment and levels are left out. Its PAW file is pslibrary's, regenerated with an added f projector that was set by agreement with VASP.", "The ground state's values with spin–orbit coupling are our DFT code's without it, plus the changes that VASP finds in r²SCAN, since our DFT code can't add it with our PAW files that hold 4f electrons in the core."], "structure": {"cell": {"a": 4.221, "b": 8.801, "c": 16.029}, "sites": [["Er", "4g", 0, 0.2394, 0], ["Er", "4i", 0, 0, 0.2052], ["Ir", "8l", 0, 0.249, 0.3552], ["Ge", "4i", 0, 0, 0.423], ["Ge", "4j", 0.5, 0, 0.0763], ["Ge", "8l", 0, 0.3467, 0.2019]], "relaxed_in": "r²SCAN", "starting_structure": "a measured one from the Crystallography Open Database", "slab": {"atoms": 80, "thickness_A": 10.6, "surface_cell": {"a": 8.8, "b": 16.03, "gamma": 90.0}}}, "values": {"surface_energy_J_per_m2": 1.55, "work_function_eV": 4.36, "tensile_surface_stress_averaged_over_directions_N_per_m": 1.7, "outer_atoms_move_out_from_slab_middle_A": {"Er": {"least": -0.43, "greatest": -0.04}, "Ir": -0.12, "Ge": 0.22}}, "ground_state": {"method": "r²SCAN", "program": "our DFT code", "energy_above_hull_meV_per_atom": 0, "magnetic_order_without_4f_moments": "none"}, "run_times": {"this_property": ["The learned potential PET-OMat, first guess at the structure, which DFT may not use (16 atoms): 7 s on 4 vCPUs (Intel Xeon).", "The learned potential PET-OMat, screening and relaxations of candidate slabs, 3 runs (at most 112 atoms): from 54 s (1 face) to 4.3 min (14 faces) on 16 vCPUs (Intel Xeon), summing to 6.2 min.", "Our DFT code, r²SCAN relaxation in a fixed cell (64 atoms, 25 k-points, cell with vacuum, 6 steps): 2.3 min on 16 vCPUs (AMD EPYC).", "Our DFT code, r²SCAN relaxation in a fixed cell (32 atoms, 45 k-points, cell with vacuum, 6 steps): 3.8 min on 4 vCPUs (Intel Xeon Platinum 8488C).", "Our DFT code, r²SCAN relaxation in a fixed cell (64 atoms, 25 k-points, cell with vacuum, 6 steps): 7 s on one H100 GPU.", "Our DFT code, r²SCAN single point, 2 runs: 75 s (64 atoms, 49 k-points, cell with vacuum) and 1.9 min (32 atoms, 441 k-points) on 16 vCPUs (AMD EPYC).", "Our DFT code, r²SCAN single point, 2 runs: 4 s (16 atoms, 980 k-points) and 5 s (32 atoms, 91 k-points, cell with vacuum) on one H100 GPU.", "Our DFT code, r²SCAN single point, 2 runs: 5.5 min (64 atoms, 49 k-points, cell with vacuum) and 9.4 min (16 atoms, 819 k-points) on 4 vCPUs (Intel Xeon).", "Our DFT code, r²SCAN relaxation in a fixed cell (80 atoms, 15 k-points, cell with vacuum, 7 steps): 91 s on 16 vCPUs (AMD EPYC).", "Our DFT code, r²SCAN single point, 2 runs: 89 s (16 atoms, 868 k-points) and 3.2 min (80 atoms, 28 k-points, cell with vacuum) on 16 vCPUs.", "Together these used 6.0 vCPU-hours and 16 s of an H100.", "These runs were for 4 cuts of its faces together."]}}